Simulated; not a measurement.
{"formula": "Ti3NbO8", "space_group": "P2/m", "property": "orbital make-up of the electronic states", "method": {"name": "r²SCAN+U (U = 1.4 eV on Ti), with Löwdin's projections of the states", "program": "our DFT code", "known_error": "In our tests on eleven compounds of Cr to Ni, VASP's U, which acts on other orbitals than our DFT code's, gave the d states 1 to 9 points more of the valence edge, in one made the lowest empty state another band's, and moved the d states' centre up by up to 0.4 eV and the anion's p down by up to 0.6 in the five where those were compared, while another choice of orbitals often changes a share by 10 to 60% of itself."}, "notes": ["Our DFT code projects the states on free atoms' orbitals, made orthogonal by Löwdin's method, and our own script averages over energy, so counts and shares are approximate.", "A shell's centre is the mean energy of the middle 80% of its filled states, over all its element's atoms, and its marks are the means around their 10% and 90% points. Its count includes its share of the bonds, so a formally empty shell has one too.", "What a shell has below the lowest energy that is counted, as in the 2s bands of N, O and F, is left out, so its count can be short.", "Energies are from the Fermi level, and states are counted down to −12 eV. A shell may have gaps between its marks, so its centre is a mean and needn't be a level. Weight in a distant band can pull a mark far out, and the centre too.", "The U lowers the filled states of the shell that it acts on and raises the empty ones, so these figures depend on its size.", "Densities of states are of both spins, and are converged to about 5%, except beside narrow peaks and in dips. Those at the Fermi level are averaged over about 0.1 eV, so beside a steep edge they take in its tail.", "The rest of the states lies in shells that aren't named, such as most elements' outer s, or in no orbital, as between the atoms. Most metals' empty p shells aren't projected on, so their neighbours' counts and shares take in part of that weight.", "The remaining notes are on the crystal's structure and ground state.", "r²SCAN+U can choose the wrong magnetic order, or give one to a crystal that really has none."], "caution": "The crystal's structure or ground state is in some doubt; see the notes after the results.", "structure": {"cell": {"a": 4.66, "b": 2.983, "c": 9.328, "beta": 90.57}, "sites": [["Ti", "1a", 0, 0, 0], ["Ti", "2n", 0.496, 0.5, 0.759], ["Nb", "1c", 0, 0, 0.5], ["O", "2m", 0.2992, 0, 0.6553], ["O", "2m", 0.3103, 0, 0.1498], ["O", "2n", 0.1906, 0.5, 0.903], ["O", "2n", 0.2102, 0.5, 0.3974]], "relaxed_in": "r²SCAN+U (U = 1.4 eV on Ti)", "starting_structure": "a calculated one from the Materials Project"}, "values": {"filled_shells": {"Ti 3d": {"electrons_per_atom": 1.9, "centre_eV": -6.0, "lower_mark_eV": -7.5, "upper_mark_eV": -2.5}, "Nb 4d": {"electrons_per_atom": 2.7, "centre_eV": -6.0, "lower_mark_eV": -7.9, "upper_mark_eV": -0.6}, "O 2p": {"electrons_per_atom": 4.9, "centre_eV": -5.44, "lower_mark_eV": -7.4, "upper_mark_eV": -3.7}}, "states_at_the_fermi_level_per_eV_per_atom": 0.32, "mean_states_per_eV_per_atom_in_ranges_from_the_fermi_level": {"−1.5 to 0 eV": 0.056, "−0.3 to 0 eV": 0.21, "0 to 0.3 eV": 0.4, "0 to 1.5 eV": 0.93}, "shares_at_the_fermi_level_percent": {"Ti 3d": 67, "Nb 4d": 24, "O 2p": 7, "the rest": 1}, "states_at_the_fermi_level_per_eV_per_atom_of_its_element": {"Ti 3d": 0.86, "Nb 4d": 0.94, "O 2p": 0.034}}, "ground_state": {"method": "r²SCAN+U", "program": "our DFT code", "energy_above_hull_meV_per_atom": 17, "magnetic_order": "ferromagnetic", "kind_of_order_is_decided_in_this_method": false}, "notes_on_the_results": {"notes": ["Within 1.5 eV of the Fermi level the density of states, per eV and atom and averaged over about 0.1 eV, is highest (1.41) at +1.25 eV. Unaveraged, it is under 0.002, as in a gap or a very light band, from about −2.63 to −0.53 eV.", "The remaining notes are on the crystal's structure and ground state.", "Another structure of this formula, one from the Materials Project in space group C2/m, lies 10 meV per atom below the crystal.", "The magnetic order is undecided, since the lowest states are too close to rank with confidence.", "The ground state's Fermi level lies about 0.6 eV above a gap of about 2.1 eV, with 1 electron between them for every 12 atoms.", "The crystal comes out as a metal with its U, which suits insulators: a U favours moments, and an order of charges or orbitals that would open a gap can be missed."]}, "run_times": {"this_property": ["Our DFT code, r²SCAN+U single point with density of states (12 atoms, 384 k-points, 2,156-point k-mesh for the density of states, spin-polarised): 1.8 min on 16 vCPUs (Intel Xeon)."]}}